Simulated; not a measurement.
{"step": "star-C4* → CCC* + C*", "abbreviations": {"star-C4": "three bare carbon atoms around a fourth, C4"}, "face": "NiSi₂(111)", "about": "Part of a survey of atoms and small clusters of C, B, Si and P, some with N or O, which a precursor or co-reactant might leave in the thermal atomic layer deposition of NiSi2 on itself. The slab was cut from the crystal at rev-vdW-DF2's lattice (a = 5.437 Å), and is 10.9 Å thick, with its lowest 50% of atoms held and Si outermost. In rev-vdW-DF2 it had the lowest surface energy of 18 endings of 9 low-index faces that aren't polar, each in its smallest cell, at chemical potentials midway between those of the film's equilibria with its two neighbouring solids. In rev-vdW-DF2's tests of this slab with Cl, CO and an adatom, a finer k-mesh than the energies' moved an energy of adsorption by up to 0.02 eV (2.5%), a wider cell (where the site was the same) by 0.009 eV (1.1%), and more held layers by 0.01 eV (1.2%), where the percentages are of those energies' mean size.", "method": "Plane-wave PAW DFT in our DFT code. rev-vdW-DF2 made the structures and vibrations, from starts that learned potentials proposed, and r²SCAN+rVV10, optB88-vdW and RPBE are single points on those structures. optB88-vdW is close kin to rev-vdW-DF2, so their agreement shows little, and RPBE has no dispersion, so it binds large fragments too weakly. A star marks what is adsorbed. Each fragment is alone in its cell on a clean face, where a film that grows is crowded and rough. Energies are electronic, with no zero-point energy unless they say so. The slab is Ni36Si72, with its lowest 54 atoms held, in a cell of 1.15 nm² by 25 Å, with a dipole correction. Its k-mesh is 2×2 shifted for structures and 3×3 shifted for energies, which are extrapolated from a Gaussian smearing of 0.2 eV. Each energy had a search for lower electronic states. rev-vdW-DF2's also tested for a magnet, and the other methods have spin only where it found one. Wavenumbers are with the slab held still, so by the reduced mass the stretch of a bond to one of its atoms is too low, by up to about half where that atom is much the lighter. Reactants and products are each at their lowest found, and apart, from runs that aren't among those timed here. Atoms count as bonded within 1.22 times the sum of their covalent radii plus 0.1 Å, and hollows of different stacking aren't told apart.", "search": "The learned potential PET-MAD began 18 scans and 40 guesses with the bonds half made, and refined the lowest, which it also tried at 24 other places. Another learned potential climbed from 32 copies of the lowest tops. A second search began from a low pose of star-C4* that DFT had relaxed, and DFT also tried pulling that apart. DFT tried 1 of the lowest paths, and a lower one may exist. Moves between sites and conformers are taken to be faster than the step. One calculator jumped between all these structures, which is the likely cause of any warning on its trajectory's energy.", "known_errors": ["Against 15 barriers of small molecules on Ru, Rh, Ir and NiAl, derived from measurements (three are those of functionals that match molecular beams, one of them RPBE), the mean absolute error was 0.41 eV (46% of the mean size) in rev-vdW-DF2, 0.50 (55%) in r²SCAN+rVV10, 0.35 (39%) in optB88-vdW and 0.16 (18%) in RPBE. On average rev-vdW-DF2 put the 7 from the gas 0.56 eV (77%) too low, the 5 splittings on the surface 0.29 eV (31%) too low and the 3 recombinations 0.28 eV (22%) too high. In rev-vdW-DF2, 29 differences between them of over 0.2 eV (0.87 on average) were 58% off, and 86% had the right sign. So rev-vdW-DF2 missed our pass mark (0.2 eV and 25%, with differences under 50% off and 85% right in sign). RPBE met it. Trends between faces are barely tested. No measured case had a halogen, a precursor or a large ligand, or was on Mo or a silicide.", "No measured case had B, Si, P, a bare cluster or a C–C scission, and the error in an energy of formation grows with each atom.", "A random 162 steps were searched again on PET-MAD alone, about three times as hard and from another seed. In rev-vdW-DF2 its top was over 0.1 eV lower (about 14% of a typical barrier) in 24, and that much higher in 11. Only 10 of the lower ones were converged saddles that lead to the products, and those were at most 0.5 eV lower.", "As a test of the program alone, VASP made r²SCAN+rVV10 single points on the same structures for 1099 steps of smaller fragments without spin. Its barriers differed from our DFT code's by a mean 0.004 eV (0.6% of their mean size), and by at most 0.03."], "outcome": "The top is a saddle that was converged on DFT's forces, with a negative curvature along its mode. DFT relaxations from its two sides gave the structures before and after it. Those could stop at 0.05 eV/Å, so either may be a shelf and no true minimum.", "top_above_the_reactants_eV": {"rev-vdW-DF2": 0.7, "r²SCAN+rVV10": 0.68, "optB88-vdW": 0.93, "RPBE": 0.63, "range": "0.30 eV, 41% of their mean size (0.25 eV without RPBE)"}, "reaction_energy_eV": {"rev-vdW-DF2": -0.61, "r²SCAN+rVV10": -0.5, "optB88-vdW": -0.55, "RPBE": -0.98, "range": "0.48 eV, 73% of their mean size (0.11 eV without RPBE)", "signs": "agree"}, "rates": {"about": "By transition-state theory, at kT/h over the highest in free energy of the top and the two sides, with no tunnelling, diffusion or count of equivalent paths. Where two fragments meet, a constant is per site, and is to be multiplied by both coverages. The adsorbate's atoms vibrate harmonically on a rigid slab, with imaginary modes and those under 50 cm⁻¹ raised to that, which understates the entropy of what is loosely bound.", "°C": [200, 300, 400], "forward": {"rev-vdW-DF2_zero_point_change_to_the_top_eV": -0.12, "rev-vdW-DF2_prefactor_over_the_top_at_300_°C_per_s": "3.2e+13", "log10_rate_constant_per_s": {"rev-vdW-DF2": [7.2, 8.4, 9.2], "r²SCAN+rVV10": [7.4, 8.6, 9.4], "optB88-vdW": [4.7, 6.4, 7.5], "RPBE": [7.9, 8.9, 9.7], "range": [3.2, 2.5, 2.2], "range_without_RPBE": [2.7, 2.2, 1.9]}}, "backward": {"rev-vdW-DF2_zero_point_change_to_the_top_eV": -0.03, "rev-vdW-DF2_prefactor_over_the_top_at_300_°C_per_s": "5.5e+12", "log10_rate_constant_per_s": {"rev-vdW-DF2": [-0.9, 1.5, 3.2], "r²SCAN+rVV10": [0.5, 2.7, 4.2], "optB88-vdW": [-2.7, 0.0, 1.9], "RPBE": [-4.1, -1.2, 0.9], "range": [4.6, 3.9, 3.3], "range_without_RPBE": [3.2, 2.7, 2.3]}}}, "in_rev-vdW-DF2": {"apart": {"star-C4*": "C to 1 Ni and 2 Si (×3); C to 1 Ni and 1 Si", "C*": "C to 1 Ni and 3 Si", "CCC*": "C to 1 Si (×2); C to 1 Ni and 2 Si"}, "along_the_path": {"before": {"eV_against_the_top_on_the_structures_mesh": -0.16, "parting_C2–C3_Å": 1.55, "bonded": "C to 1 Si; C to 1 Ni and 2 Si (×2); C to 2 Ni and 2 Si"}, "top": {"eV_against_the_top_on_the_structures_mesh": 0.0, "parting_C2–C3_Å": 1.88, "bonded": "C to 1 Si; C to 1 Ni and 1 Si; C to 2 Ni and 2 Si; C to 1 Ni and 2 Si"}, "after": {"eV_against_the_top_on_the_structures_mesh": -1.34, "parting_C2–C3_Å": 3.16, "bonded": "C to 1 Si (×2); C to 2 Ni and 2 Si; C to 1 Ni and 2 Si"}}, "at_the_top": {"bonds_to_the_slab_Å": {"C1–Si(s)": [1.79], "C2–Ni(s)": [2.26], "C2–Si(s)": [2.37], "C3–Si(s)": [1.83, 1.95], "C3–Ni(s)": [2.06, 2.11], "C4–Si(s)": [1.89, 1.9], "C4–Ni(s)": [2.1]}, "own_bonds_Å": {"C1–C2": 1.34, "C2–C3": 1.88, "C2–C4": 1.45}, "bader_charge_e": -3.82, "bader_charges_e": {"C1": -0.78, "C2": -0.2, "C3": -1.5, "C4": -1.34}, "work_function_eV": {"clean": 4.74, "with_it": 5.06}, "d_band_centre_of_the_bonded_atoms_when_clean_eV": -2.67, "largest_move_of_a_slab_atom_Å": 0.96, "wavenumbers_cm-1": "451i 186 305 383 399 443 533 640 663 776 974 1399", "structure_Å": "C1 0.00 0.00 1.70; C2 -1.19 0.44 1.27; C3 -2.32 -0.55 0.14; C4 -1.94 1.67 1.10; Si(s) 0.78 -0.13 0.09; Ni(s) -1.50 1.10 -0.87; Si(s) -1.31 -1.19 -1.39; Ni(s) -3.22 -2.25 -0.59; Si(s) -3.52 0.80 0.49; Si(s) -1.44 3.27 0.22"}}, "doubts": ["Some of these results are doubtful; see the notes after them."], "notes_on_the_results": {"doubts": ["star-C4* moves an atom of the slab by 1.37 Å, so it doesn't simply lie on the face as that was cut.", "The top moves an atom of the slab by 0.96 Å, so it doesn't simply lie on the face as that was cut."]}, "run_times": ["a search for a fragment's poses with the learned potential PET-MAD (112 atoms): 595 s on 16 vCPUs (AMD EPYC).", "a search for a step's saddles with the learned potential PET-MAD, 2 runs (112 atoms): 880 to 1,523 s each on 16 vCPUs (AMD EPYC, Intel Xeon).", "rev-vdW-DF2 search for a saddle and its ends in our DFT code, with the learned potential PET-MAD choosing the steps, 3 runs (112 atoms): 481 to 2,398 s each on 16 vCPUs (AMD EPYC, Intel Xeon).", "rev-vdW-DF2 relaxation of a slab in our DFT code (108 atoms): 33 s on 16 vCPUs (AMD EPYC).", "rev-vdW-DF2 single point on a slab in our DFT code, with a search for lower electronic states, 3 runs (108 to 112 atoms): 17 to 916 s each on 16 vCPUs (AMD EPYC, Intel Xeon).", "r²SCAN+rVV10 single point on a slab in our DFT code, with a search for lower electronic states, 2 runs (108 to 112 atoms): 141 to 148 s each on 16 vCPUs (AMD EPYC).", "optB88-vdW single point on a slab in our DFT code, with a search for lower electronic states, 2 runs (108 to 112 atoms): 29 to 80 s each on 16 vCPUs (AMD EPYC).", "RPBE single point on a slab in our DFT code, with a search for lower electronic states, 2 runs (108 to 112 atoms): 36 to 38 s each on 16 vCPUs (AMD EPYC).", "searches for saddles and their ends with a learned potential, and not DFT (112 atoms): 7 s on one shared H100.", "rev-vdW-DF2 force constants of an adsorbate by finite differences in our DFT code (112 atoms): 382 s on 16 vCPUs (AMD EPYC)."]}